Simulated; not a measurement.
{"formula": "C5H12AlN", "space_group": "P2_1/c", "property": "relaxed structure and formation energy", "method": {"name": "r²SCAN+rVV10", "program": "dft", "known_error": "On molecular and organic crystals with hydrogen in our tests, none with a Hubbard U, it put 14 formation energies 0.1 eV per atom below their measured enthalpies, and made volumes 5% too small, on average. Its competing phases and elements may have used any of our builds. Put on one zero, their energies agreed within 0.13 meV per atom in nine of ten, but about one magnetic run in fifty ended in another state."}, "notes": ["The hull is built from a list of measured and predicted phases of these elements, in the same method. Most of those were relaxed by a learned potential and then loosely by DFT, which in a few left the potential's cell as it was.", "The formation energy leaves out zero-point energy, which matters with so much hydrogen.", "The cohesive energy is relative to free atoms, and not to free molecules.", "An organic compound can lie far above the hull and still keep, since its bonds change only over high barriers.", "The groups are judged by their atoms' distances, and leave out bonds to metals.", "A label such as H1 counts that element's sites, in the structure's order.", "Our list of phases has no other structure of this formula, so none was compared.", "In a crystal of molecules, the gap in r²SCAN+rVV10 was typically 35 to 45% narrower than by G₀W₀ in our tests."], "values": {"formation_energy_eV_per_atom": -0.17, "energy_above_hull_meV_per_atom": 210, "cohesive_energy_eV_per_atom": 4.12, "band_gap_eV": 5.38, "gap_is_direct": false, "least_direct_gap_eV": 5.48, "density_g_per_cm3": 1.16, "volume_Å3_per_atom": 8.55, "magnetic_order": "none", "covalent_groups_of_non_metals_per_formula_unit": {"C5H10N": 1}, "dimensions_of_bonding": 0, "is_polar": false, "nearest_neighbours_Å": {"H–C": 1.09, "N–C": 1.49, "H–Al": 1.6}, "neighbours": {"N": "2 C at 1.49 Å (110° apart) and 2 Al at 1.95 Å", "H1, H2, H3, H4, H7, H8, H9, H10, H11 and H12": "1 C at 1.09 to 1.10 Å", "H5 and H6": "1 Al at 1.60 Å", "Al": "2 H at 1.60 Å (121° apart) and 2 N at 1.95 Å (N–Al–N 90°) [AlH₂N₂, with angles of 90 to 121°]", "C1 and C2": "2 H at 1.09 to 1.10 Å (107 to 108° apart), 1 N at 1.49 Å and 1 C at 1.52 Å (N–C–C 112°)", "C3, C4 and C5": "2 H at 1.09 to 1.10 Å (107° apart) and 2 C at 1.52 to 1.53 Å (C–C–C 110 to 111°)"}, "shortest_distances_of_other_pairs_Å": {"Al–Al": 2.76}, "lowest_mixture_of_other_formulas": [{"formula": "CH4", "space_group": "I-43m", "share_of_atoms": 0.789, "formation_energy_eV_per_atom": -0.258, "structure_is_from": "the Materials Project"}, {"formula": "AlN", "space_group": "P6_3mc", "share_of_atoms": 0.105, "formation_energy_eV_per_atom": -1.678, "structure_is_from": "the Materials Project"}, {"formula": "C", "share_of_atoms": 0.105}], "energy_above_that_mixture_meV_per_atom": 210}, "structure": {"cell": {"a": 8.655, "b": 5.939, "c": 12.66, "beta": 92.84}, "sites": [["N", "4e", 0.1024, 0.0231, 0.4206], ["H", "4e", 0.0611, 0.6979, 0.3586], ["H", "4e", 0.0935, 0.5936, 0.7624], ["H", "4e", 0.1576, 0.2065, 0.8201], ["H", "4e", 0.1714, 0.1441, 0.9571], ["H", "4e", 0.1537, 0.656, 0.5746], ["H", "4e", 0.2142, 0.0947, 0.6397], ["H", "4e", 0.3181, 0.6534, 0.2812], ["H", "4e", 0.338, 0.7093, 0.418], ["H", "4e", 0.3719, 0.0515, 0.2399], ["H", "4e", 0.4064, 0.1233, 0.4795], ["H", "4e", 0.4315, 0.1712, 0.8816], ["H", "4e", 0.4768, 0.0543, 0.6757], ["Al", "4e", 0.1182, 0.5803, 0.0668], ["C", "4e", 0.1319, 0.6551, 0.8414], ["C", "4e", 0.1954, 0.2274, 0.3983], ["C", "4e", 0.3022, 0.717, 0.841], ["C", "4e", 0.3677, 0.1755, 0.3993], ["C", "4e", 0.4004, -0.0102, 0.3202]], "relaxed_in": "r²SCAN+rVV10", "before_relaxation": {"source": "a measured one from the Crystallography Open Database", "space_group": "P2_1/c", "cell": {"a": 8.79, "b": 6.116, "c": 12.923, "beta": 92.01}, "sites": [["N", "4e", 0.1021, 0.0238, 0.4233], ["H", "4e", 0.0773, 0.7201, 0.3598], ["H", "4e", 0.1007, 0.5925, 0.7754], ["H", "4e", 0.1583, 0.2137, 0.8339], ["H", "4e", 0.1731, 0.1637, 0.9555], ["H", "4e", 0.182, 0.655, 0.5808], ["H", "4e", 0.221, 0.109, 0.641], ["H", "4e", 0.3207, 0.6893, 0.2877], ["H", "4e", 0.3373, 0.734, 0.4098], ["H", "4e", 0.3725, 0.056, 0.2515], ["H", "4e", 0.3984, 0.1299, 0.4704], ["H", "4e", 0.4174, 0.1868, 0.8832], ["H", "4e", 0.4935, 0.0348, 0.6729], ["Al", "4e", 0.1147, 0.5781, 0.0656], ["C", "4e", 0.1354, 0.6457, 0.8446], ["C", "4e", 0.1924, 0.2252, 0.4018], ["C", "4e", 0.3038, 0.7013, 0.8426], ["C", "4e", 0.3621, 0.1778, 0.4006], ["C", "4e", 0.3968, 0.0016, 0.3223]]}}, "measured": ["Measured at 150 K: a = 8.790 Å, b = 6.116 Å, c = 12.923 Å and β = 92.01° (Tang et al., Dalton Transactions, 2003; COD 7012289). The relaxed volume is 6.4% smaller. In the measured cell, the relaxed fractional coordinates put every atom but H within 0.10 Å of its measured place, and every H within 0.26 Å. A measured place of H is often rough, above all where it was found with X-rays, which hardly see H and put it too near the atom that it is bonded to."], "notes_on_the_results": {"notes": ["DFT reaches this structure both by itself and after a learned potential has taken the relaxation's first steps. No distortion of lower symmetry was looked for, except any that an order of spins or orbitals brings, so the crystal may be unstable against one.", "Its volume ends 6% smaller than in the measured structure from which it began. The calculation leaves out thermal and zero-point expansion.", "The strongest bonds, judged by their lengths, form separate Al₂C₁₀N₂H₂₄ groups, and the shortest contact between those is H–H at 2.23 Å. Between atoms other than H it is C–C at 3.51 Å.", "The formation energy is relative to N₂ molecules, H₂ molecules, fcc Al and graphite.", "No moments survive from a start with parallel spins.", "The band gap is indirect, from Γ to the zone-boundary point k = (0.5, 0, 0). The least direct gap lies at a point near k = (0.31, 0, 0.01). Here k is in the reciprocal axes of the conventional cell."]}, "run_times": {"relaxation_and_ground_state": ["The learned potential PET-MAD, first guess at the structure, which DFT may not use (76 atoms): 48 s on 4 vCPUs (AMD EPYC).", "r²SCAN+rVV10 single point, 2 runs (76 atoms, 18 k-points, spin-polarised): 14 to 17 s each on 16 vCPUs (AMD EPYC).", "r²SCAN+rVV10 relaxation, 4 runs (76 atoms): from 11 s (12 k-points, 5 steps) to 25 s (18 k-points, 10 steps) on 16 vCPUs (AMD EPYC), summing to 66 s.", "r²SCAN+rVV10 single point with band energies, 3 runs (76 atoms, 18 k-points): from 14 s (bands at 44 k-points) to 30 s (bands at 88 k-points) on 16 vCPUs (AMD EPYC), summing to 58 s.", "Together these used 45 vCPU-minutes."]}}